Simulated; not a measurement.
{"formula": "Pb2TiO4", "space_group": "Pnma", "property": "large polarons", "method": {"name": "r²SCAN, by Fröhlich's model and Feynman's solution of it, from the band masses, the Born charges and the vibrations at Γ", "program": "dft", "known_error": "In our tests on six simple semiconductors and halides, the electrons' coupling lay within 20% of the value that follows from measurements in five (listed by Devreese, arXiv:cond-mat/0004497) and was half of it in CuCl (whose measured phonon we took from memory), and holes, edges of d or f bands and compounds of Pb, Bi or Po weren't tested."}, "notes": ["The values leave out spin–orbit coupling.", "The remaining notes are on the crystal's structure and ground state.", "The gap in r²SCAN is typically 20 to 30% too narrow, by our tests.", "With spin–orbit coupling a gap in r²SCAN is usually too narrow, so it needn't be nearer the real one than the gap without."], "caution": "Some of these results are doubtful; see the notes after them.", "structure": {"cell": {"a": 11.866, "b": 7.437, "c": 5.643}, "sites": [["Pb", "4a", 0, 0, 0], ["Pb", "4c", 0.2194, 0.25, 0.4924], ["Ti", "4c", 0.4015, 0.25, 0.9314], ["O", "4c", 0.0416, 0.25, 0.708], ["O", "4c", 0.4111, 0.25, 0.2548], ["O", "8d", 0.1672, 0.5589, 0.2909]], "relaxed_in": "r²SCAN", "starting_structure": "a calculated one from the Alexandria database"}, "values": {"electron_frohlich_coupling": null, "electron_polaron_binding_meV": null, "electron_polaron_mass_m_e": null, "hole_frohlich_coupling": null, "hole_polaron_binding_meV": null, "hole_polaron_mass_m_e": null, "mean_longitudinal_polar_phonon_meV": null}, "ground_state": {"method": "r²SCAN", "program": "dft", "energy_above_hull_meV_per_atom": 104, "magnetic_order": "none"}, "notes_on_the_results": {"notes": ["A vibration at Γ is imaginary, at 95i cm⁻¹, so the crystal would distort. That vibration's kinetic energy is 76% O and 20% Pb. The model can't be solved with that vibration. ε∞, which doesn't depend on the vibrations, is 4.80.", "The remaining notes are on the crystal's structure and ground state.", "Another structure of this formula, one built by analogy in space group P4_2/mbc, lies 84 meV per atom below the crystal."]}, "run_times": {"this_property": ["r²SCAN DFPT Γ-point phonons, permittivity and Born charges with their ground state (28 atoms, 16 k-points, further k-points of its own for the field's response): 2.4 min on 16 vCPUs (AMD EPYC).", "r²SCAN single point with band energies, 2 runs (28 atoms, 16 k-points): 18 s (bands at 56 k-points) and 41 s (bands at 99 k-points) on 16 vCPUs (AMD EPYC).", "r²SCAN single point with band energies (28 atoms, 16 k-points, bands at 1 k-point): 26 s on 4 vCPUs (AMD EPYC).", "Together these used 56 vCPU-minutes."]}}